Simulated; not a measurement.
{"formula": "CaLa2ZrO6", "space_group": "R-3", "property": "spin–orbit splittings at the band edges", "method": {"name": "r²SCAN with spin–orbit coupling", "program": "dft", "known_error": "In our tests on 11 semiconductors with no atom heavier than tellurium, r²SCAN's split-off energies were typically 5% under the measured ones (in Carrier and Wei, arXiv:cond-mat/0403409), while its gaps are usually too narrow, and its spin splittings have had only one test against measurement (Sakano et al., arXiv:1205.3005)."}, "notes": ["The bands, and so the gap, were made self-consistent with spin–orbit coupling, with no atom moved.", "The crystal has an inversion, which with time reversal keeps every level twofold, so no band's spins are split.", "Coordinates of k are in the reciprocal axes of the conventional cell.", "The remaining notes are on the crystal's structure and ground state.", "The gap in r²SCAN is typically 20 to 30% too narrow, by our tests."], "values": {"r²SCAN_gap_without_the_coupling_eV": 4.8, "r²SCAN_gap_with_the_coupling_eV": 4.8, "valence_top_at": "zone-boundary point k = (0.5, 0, 0.5)", "conduction_bottom_at": "zone-boundary point k = (0.5, 0, 0.5)", "valence_spin_splitting_meV": 0, "valence_spin_splitting_coefficient_α_eV_Å": 0, "conduction_spin_splitting_meV": 0, "conduction_spin_splitting_coefficient_α_eV_Å": 0}, "structure": {"cell": {"a": 5.985, "c": 14.381}, "sites": [["Ca", "3a", 0, 0, 0], ["La", "6c", 0, 0, 0.2661], ["Zr", "3b", 0, 0, 0.5], ["O", "18f", 0.04, 0.2999, 0.5868]], "relaxed_in": "r²SCAN", "starting_structure": "a calculated one from the Alexandria database"}, "ground_state": {"method": "r²SCAN", "program": "dft", "energy_above_hull_meV_per_atom": 39, "magnetic_order": "none"}, "notes_on_the_results": {"notes": ["Without the coupling, neither edge is a threefold level that lies clear of the other bands, so no split-off energy is given."]}, "run_times": {"this_property": ["r²SCAN+SOC single point with band energies (10 atoms, 4×4×4 k-mesh, with a search for the band edges over many further k-points): 7 s on 16 vCPUs (AMD EPYC)."]}}